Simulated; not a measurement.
{"formula": "La6Sn3O2", "space_group": "I4/mmm", "property": "optical response and colour of a metal", "method": {"name": "r²SCAN", "program": "dft", "known_error": "In our tests on 21 metals, its reflectance near 633 nm missed the measured one by 4 percentage points in the median, but by 19 to 28 in copper, TiN and AuAl₂, and in an earlier test by 38 in VN."}, "notes": ["The spectrum is that of independent particles, without local fields or spin–orbit coupling. The free electrons' damping isn't calculated, but taken as 0.1 eV. The transitions between bands are smeared by 0.1 eV, and their lifetimes, which would smooth peaks and dips, are left out.", "A reflectance is a flat surface's at normal incidence, and the colour is that of its mirror reflection in daylight. They and ε are means over polarisations. The film is free-standing and has that mean ε, and the sunlight is AM1.5G. The sphere is far smaller than the wavelength, and a value for a range is a mean over photon energy. The dip is the lowest clear local minimum from 390 to 750 nm, and its place is only rough.", "r²SCAN misplaces the f levels of La, so the transitions from or to them are unreliable.", "The lowest plasmon is taken as the first energy at which ε₁ rises through zero with an ε₂ under 2, or under 5 if that zero is sharp. The strongest peak of energy loss can lie far higher. Over 8 eV ε₁ often grazes zero, so the plasmon can be many eV wide, and another zero could have counted. Its energy hasn't been tested against measurement."], "structure": {"cell": {"a": 4.927, "c": 26.526}, "sites": [["La", "4e", 0, 0, 0.3046], ["La", "8g", 0, 0.5, 0.0818], ["Sn", "2a", 0, 0, 0], ["Sn", "4e", 0, 0, 0.1764], ["O", "4e", 0, 0, 0.3963]], "relaxed_in": "r²SCAN", "starting_structure": "a calculated one from the Alexandria database"}, "values": {"unscreened_plasma_energy_of_free_electrons_eV": 2.21, "least_unscreened_plasma_energy_over_polarisations_eV": 1.01, "polarisation_of_plasmon_and_onset": "across c", "lowest_plasmon_eV": 12.6, "interband_onset_eV": null, "reflectance_percent": {"450 nm": 42, "550 nm": 39, "633 nm": 41, "650 nm": 42}, "permittivity_at_633_nm": {"ε1": 3.5, "ε2": 12}, "dip_in_reflectance": {"wavelength_nm": 530, "reflectance_percent": 38}, "interband_ε2": {"0.5 eV": 25, "0.75 eV": 16, "1 eV": 18, "1.25 eV": 14, "1.5 eV": 16, "2 eV": 12, "3 eV": 11, "5 eV": 6.7}, "colour_CIELAB": {"L*": 69, "a*": 4, "b*": -3, "C*": 5}, "sunlight_absorbed_by_an_opaque_piece_percent": 56, "daylight_through_a_10_nm_film_percent": 37, "width_of_hyperbolic_range_eV": 0.0, "absorption_of_a_small_sphere_in_water_um2_per_um3": {"400 to 700 nm": 17, "700 to 1350 nm": 6.7}, "mean_interband_ε2_from_800_to_2500_nm": 17}, "ground_state": {"method": "r²SCAN", "program": "dft", "energy_above_hull_meV_per_atom": 28, "magnetic_order": "none"}, "notes_on_the_results": {"notes": ["The free electrons' plasma energy is 2.21 eV (2.6 across c and 1.0 along c). The plasmon is given for light polarised across c, where the crystal conducts best. That polarisation's ε₁ first rises through zero at 0.73 eV, but with an ε₂ of 19 that is too damped to count as a plasmon. The lowest zero that is sharp, or has little loss, is the plasmon at 12.60 eV.", "Up to 8 eV, the mean ε₂ of the transitions between bands has a local peak of 8.3 at 5.3 eV. For light polarised across c, the ε₂ of the transitions between bands is already over 1 at 0.3 eV, the lowest energy that is looked at, so no onset is given. A clear window, in which it stays under 1 just above the plasmon, is looked for only where the plasmon lies under 5 eV.", "The absorption of a small sphere of it in water has no strong, clear peak between 0.5 and 5 eV, but rises to 53 μm² per μm³ by 5 eV. The sphere's plasmon needs ε₁ near −3.5 and a small ε₂.", "From 0.3 eV, the lowest energy that is looked at, to 0.73 eV, ε₁ is negative for one polarisation and positive for another, and that is the widest of several such stretches. But to count as hyperbolic it has to be larger in size than ε₂ in both, and no such range is 0.05 eV wide. Within that stretch it comes nearest at 0.30 eV, where ε is −30 + 57i across c and 23 + 11i along c."]}, "run_times": {"this_property": ["r²SCAN single point with independent-particle optics (11 atoms, 243 k-points, 160 empty bands): 33 min on 4 vCPUs (AMD EPYC)."]}}